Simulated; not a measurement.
{"formula": "YMn6As4", "space_group": "P-6m2", "property": "relaxed structure and formation energy", "method": {"name": "r²SCAN", "program": "dft", "known_error": "On magnetic metals in our tests, it missed measured formation enthalpies by 0.08 eV per atom and volumes by 2% on average. Its competing phases and elements may have used any of our builds. Put on one zero, their energies agreed within 0.13 meV per atom in nine of ten, but about one magnetic run in fifty ended in another state."}, "notes": ["A learned potential took the relaxation's first steps, and DFT finished it. No distortion of lower symmetry was looked for, except any that an order of spins or orbitals brings, so the crystal may be unstable against one.", "The hull is built from a list of measured and predicted phases of these elements, in the same method. Most of those were relaxed by a learned potential and then loosely by DFT, which in a few left the potential's cell as it was.", "In our tests the cohesive energies of 22 transition metals missed by 0.4 eV per atom on average, and a compound carries its elements' errors in proportion.", "The states at the Fermi level are averaged over about 0.1 eV.", "A label such as Mn1 counts that element's sites, in the structure's order.", "Our list of phases has no other structure of this formula, so none was compared.", "r²SCAN can give a metal moments that are too large, or that the real one lacks, and can choose the wrong order.", "r²SCAN's large moments on Mn made several metals' volumes over 5% too large in our tests."], "caution": "Some of these results are doubtful; see the notes after them.", "structure": {"cell": {"a": 7.491, "c": 3.803}, "sites": [["Y", "1a", 0, 0, 0], ["Mn", "3j", 0.537, 0.463, 0], ["Mn", "3k", 0.2045, 0.7955, 0.5], ["As", "1c", "1/3", "2/3", 0], ["As", "3k", 0.8233, 0.1767, 0.5]], "relaxed_in": "r²SCAN", "before_relaxation": {"source": "a calculated one from the Alexandria database", "space_group": "P-6m2", "cell": {"a": 7.175, "c": 3.649}, "sites": [["Y", "1a", 0, 0, 0], ["Mn", "3j", 0.5332, 0.4668, 0], ["Mn", "3k", 0.2057, 0.7943, 0.5], ["As", "1c", "1/3", "2/3", 0], ["As", "3k", 0.816, 0.184, 0.5]]}}, "values": {"formation_energy_eV_per_atom": -0.569, "energy_above_hull_meV_per_atom": 59, "cohesive_energy_eV_per_atom": 3.75, "band_gap_eV": 0.0, "states_at_fermi_level_per_eV_per_atom": 0.39, "unenhanced_sommerfeld_coefficient_mJ_per_K2_per_mol_of_atoms": 0.93, "density_g_per_cm3": 6.45, "volume_Å3_per_atom": 16.8, "magnetic_order": "ferrimagnetic", "kind_of_order_is_decided_in_this_method": true, "net_moment_μB_per_formula_unit": 0.77, "dimensions_of_bonding": 3, "is_polar": false, "nearest_neighbours_Å": {"Mn–As": 2.49, "Y–As": 2.98}, "neighbours": {"Y": "6 As at 2.98 Å and 6 Mn at 3.26 Å [YAs₆ trigonal prism]", "Mn1": "5 As (1 at 2.64 and 4 at 2.68 Å) and 6 Mn (2 at 2.91 and 4 at 3.00 Å)", "Mn2": "4 As (2 at 2.49 and 2 at 2.53 Å), 6 Mn (2 at 2.90 and 4 at 3.00 Å) and 2 Y at 3.26 Å [MnAs₄ tetrahedron, angles 97 to 114°]", "As1": "9 Mn (6 at 2.53 and 3 at 2.64 Å)", "As2": "6 Mn (2 at 2.49 and 4 at 2.68 Å) and 2 Y at 2.98 Å"}, "shortest_distances_of_other_pairs_Å": {"Y–Y": 3.8}, "lowest_mixture_of_other_formulas": [{"formula": "Mn2As", "space_group": "P4/nmm", "share_of_atoms": 0.818, "formation_energy_eV_per_atom": -0.364, "structure_is_from": "the Materials Project"}, {"formula": "YAs", "space_group": "Fm-3m", "share_of_atoms": 0.182, "formation_energy_eV_per_atom": -1.816, "structure_is_from": "the Materials Project"}], "energy_above_that_mixture_meV_per_atom": 59}, "notes_on_the_results": {"notes": ["Through its 6 As, Y shares faces with 2 Y, edges with 12 Mn, and corners with 12 Mn. Through its 5 As, Mn1 shares edges with 2 Y and 8 Mn, and corners with 4 Y and 12 Mn (Mn–As–Mn 120 to 132°). Through its 4 As, Mn2 shares edges with 2 Y and 6 Mn, and corners with 14 Mn (Mn–As–Mn 97 to 141°).", "The formation energy is relative to hcp Y (ferromagnetic in r²SCAN, unlike the real metal; the moments lower that metal by about 40 meV per Y atom), antiferromagnetic δ-Mn (lower in r²SCAN than its usual form) and black As (not its usual form).", "A non-collinear magnetic order, of which none was calculated, is likely to be lower.", "In its magnetic order, a distortion shifts atoms by up to 0.06 Å, which is averaged out in the structure that is given."]}, "run_times": {"relaxation_and_ground_state": ["The learned potential PET-OMat, first guess at the structure, which DFT may not use (11 atoms): 11 s on 4 vCPUs (AMD EPYC).", "r²SCAN single point, 6 runs (11 atoms, spin-polarised): from 21 s (112 k-points) to 37 s (432 k-points, light settings) on 4 vCPUs, summing to 2.8 min.", "r²SCAN single point, 16 runs (spin-polarised): from 9 s (11 atoms, 297 k-points, light settings) to 38 s (11 atoms, 480 k-points) on 16 vCPUs, summing to 5.1 min.", "r²SCAN relaxation, 5 runs (11 atoms, spin-polarised): from 16 s to 40 s (both of those: 250 k-points, 6 steps) on 16 vCPUs (AMD EPYC), summing to 2.4 min.", "r²SCAN single point with band energies (11 atoms, 480 k-points, bands at 202 k-points, spin-polarised): 42 s on 16 vCPUs (AMD EPYC).", "Together these used 2.4 vCPU-hours."]}}